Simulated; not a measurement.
{"material": "amorphous SiO₂/largely crystalline HfO₂ with an oxide layer of 50% Nb and 50% Tm, at 10.9×10¹⁴ cations/cm²", "family": "thinner and thicker dipole layers between amorphous silica and largely crystalline hafnia", "design": {"dopant": "Nb", "codopant": "Tm", "share": 50, "cations": 12}, "added_cations_1e14_per_cm2": {"Nb": 5.44, "Tm": 5.44}, "method": "Learned potentials made this structure. NEP89 quenched the two films, and PET-MAD relaxed them, and then, with every mass set to 25 u, melted the middle of the stack at 5000 K, held it at 3200 K for 4.5 ps, cooled it to 1400 K in 9 ps and then to 100 K, and relaxed it. r²SCAN in our DFT code at 500 eV (PAW, Γ point, dipole correction) then relaxed it for up to 12 steps, towards 0.12 eV/Å. Atoms tagged 0 stayed where the potentials put them, and those tagged 2 moved as one body. The undoped stacks' and crystalline oxides' values were calculated beforehand in our DFT code, with the same PAW files. A threshold shift is the vacuum step of a blank, which is the same stack with a layer of HfO₂, less this stack's. The learned potential is poor for open 4f shells, so it melted Lu in place of Tm, and only the DFT relaxation tells the two apart. There Tm is trivalent, with its 4f electrons held in the core, so their levels are left out of the gap. The blank's layer has as many cations as this one. What HSE06 adds to the blank is taken from a blank with eight. No cell was tested for whether bonds still join the silica to the hafnia.", "check_against_measurements": "At this dose the method failed its check. With La, Al and Y, mean shifts from the blank were 0.37 V off, where predicting no shift gives 0.29, though the three came out in the measured order. From the stack with no layer, which wasn't the check's zero, they were 0.20 V off. The measured values were interpolated or scaled from other doses, and the other elements and quantities are unchecked at this one. No measured shift was compared for Nb. No measured shift was compared for Tm.", "limits": "There is no silicon channel, gate metal or fixed charge, and the layer was put at the interface by hand. The potentials have no explicit long-range electrostatics. PET-MAD's energies favour large dipoles more than r²SCAN's do, so it probably exaggerates differences between layers. The slab's free faces can set its gap. The melt's height is fixed by an assumed volume for each oxide, which the added thickness mostly repeats.", "note": "This is one small glass. Its step scatters from glass to glass by 0.6 to 1.2 V, depending on the layer, so only the mean of many is a prediction. A state's shares are as our DFT code divides it among the atoms, and another division would give other shares.", "caution": "Some of these results are doubtful; see the notes after them.", "zero_of_the_shifts": "The blank only adds HfO₂ to HfO₂, which should shift nothing, yet its vacuum step lies 0.41 ± 0.05 V from that of the stack with no layer, for an unknown cause. So the zero of these shifts is unsure by about that much, and those from the blank were mostly more negative than the measured ones. This layer's mean shift is negative from the blank and positive from the stack with no layer, so the calculation doesn't show which way it moves a threshold.", "threshold_shift_of_all_cells_V": {"mean": -0.107, "standard_error": 0.078, "cells": 128, "mean_from_the_stack_with_no_layer": 0.303}, "r2SCAN": {"vacuum_step_hafnia_less_silica_eV": -1.292, "slab_gap_eV": 3.458, "highest_filled_state_shares": {"O": 0.95, "Si": 0.0, "Hf": 0.02, "Nb": 0.01, "Tm": 0.02}, "lowest_empty_state_shares": {"O": 0.31, "Si": 0.0, "Hf": 0.05, "Nb": 0.63, "Tm": 0.01}, "threshold_shift_V": -0.047, "largest_force_left_eV_per_angstrom": 0.28, "dopants": {"Nb": {"effective_coordination_number": 4.64, "oxygen_bond_angstrom": 1.93, "share_of_its_oxygens_on_Si": 0.13, "share_of_its_oxygens_on_Hf": 0.53}, "Tm": {"effective_coordination_number": 5.71, "oxygen_bond_angstrom": 2.24, "share_of_its_oxygens_on_Si": 0.32, "share_of_its_oxygens_on_Hf": 0.36}}, "Si_O_Si_bridges": 43, "oxygens_on_one_Si": 10, "O_O_bonds": 0}, "structure_from_the_learned_potentials": {"cell_angstrom": [10.5, 10.5, 31.0], "elements": "O O O O O O O O O O Si O O Si O Si O Si Si Si O O Si O Si Si O O O O O O O O O Si Si Si Si O O O O Si Si Si Si O O O O O O Si O Si Si Si O Si Si O O O Si O O O O O O O Hf O O Hf O O O Hf Hf O Hf O Hf Hf Hf Hf O Hf O O Hf O O O Hf Hf Hf O O O O O O O O O O O O Hf Hf O Hf Hf O O O Hf O O Hf O O O O O Hf O O O O O O Hf O O Hf O O O O Hf O O Nb O O O Nb O O O O O Tm O O Tm Tm O O O Tm O Tm Nb O Tm Nb Nb O O O O O O Nb O", "tags": "000000101001100110010111001110000001011111110011010100101011101010111111111211222211112211212122112222211112221211221211111121212122122122112222111111111111111111111111111111111111", "positions_angstrom": [[5.554, 1.892, 6.294], [6.562, 4.452, 5.785], [10.26, 9.547, 7.731], [0.335, 1.472, 8.85], [4.855, 10.169, 7.658], [3.696, 0.195, 5.317], [1.222, 5.51, 12.758], [0.95, 10.071, 5.404], [4.182, 8.622, 13.131], [6.982, 8.707, 7.759], [5.445, 3.518, 6.588], [3.079, 9.497, 19.77], [4.22, 3.937, 10.794], [2.313, 3.588, 6.221], [0.058, 5.784, 7.996], [3.505, 7.5, 9.767], [2.824, 4.693, 14.439], [0.138, 5.9, 6.382], [1.889, 1.726, 8.453], [3.674, 9.657, 12.012], [4.656, 7.613, 8.563], [2.099, 6.977, 9.148], [5.045, 1.499, 15.629], [7.957, 3.738, 9.753], [2.177, 0.62, 5.778], [10.296, 10.442, 9.06], [6.985, 3.588, 12.269], [2.19, 10.257, 12.348], [8.9, 1.93, 11.565], [8.821, 9.131, 5.7], [3.919, 3.954, 6.13], [5.776, 3.847, 8.178], [0.394, 7.495, 6.032], [2.238, 0.575, 7.386], [6.264, 9.827, 5.518], [6.126, 0.237, 11.045], [7.304, 8.705, 6.146], [2.701, 3.403, 10.669], [0.947, 5.824, 9.374], [1.106, 7.928, 12.035], [8.912, 10.433, 9.892], [6.184, 5.56, 10.186], [3.42, 8.921, 10.543], [1.711, 4.069, 13.448], [7.601, 5.665, 6.228], [6.919, 4.729, 8.982], [8.819, 0.312, 11.487], [4.725, 0.362, 11.824], [7.612, 5.646, 7.85], [3.872, 6.484, 10.989], [9.173, 5.46, 5.781], [10.007, 10.061, 12.336], [2.057, 3.175, 7.769], [10.387, 9.056, 6.188], [0.843, 9.732, 10.092], [5.102, 0.3, 6.174], [4.996, 5.289, 11.271], [5.566, 8.991, 8.524], [1.715, 4.5, 9.943], [0.922, 9.515, 11.688], [7.59, 2.793, 11.04], [7.103, 7.134, 5.691], [5.157, 5.5, 12.868], [1.957, 2.213, 5.355], [0.153, 6.574, 12.106], [1.336, 4.87, 5.871], [5.966, 9.545, 9.97], [9.406, 6.789, 13.064], [2.183, 3.17, 12.187], [10.376, 6.203, 10.552], [2.693, 1.979, 9.852], [6.536, 1.673, 10.439], [6.659, 0.315, 18.215], [10.266, 4.243, 19.904], [6.495, 4.095, 20.011], [1.238, 7.26, 24.15], [4.321, 7.102, 15.299], [4.734, 1.705, 21.955], [8.237, 5.894, 25.626], [9.988, 4.595, 25.255], [4.74, 2.011, 24.153], [4.74, 5.891, 25.622], [9.919, 5.64, 21.548], [10.299, 1.631, 20.016], [9.97, 0.322, 21.599], [6.47, 5.509, 21.537], [6.486, 9.844, 25.252], [6.49, 4.598, 25.253], [4.647, 4.406, 21.605], [6.511, 0.282, 21.586], [6.486, 8.371, 23.86], [8.304, 1.665, 21.992], [1.237, 2.009, 24.154], [8.352, 9.475, 18.107], [1.236, 8.7, 25.675], [8.236, 0.642, 25.63], [4.676, 8.16, 20.368], [1.301, 8.27, 20.224], [9.986, 9.845, 25.253], [2.989, 3.12, 23.869], [9.988, 3.121, 23.867], [8.235, 8.7, 25.672], [4.741, 3.451, 25.68], [2.964, 6.992, 20.078], [4.642, 0.843, 18.717], [4.729, 6.968, 22.036], [6.398, 9.267, 19.87], [4.734, 0.642, 25.625], [9.988, 8.371, 23.863], [2.988, 8.372, 23.863], [1.434, 0.771, 18.087], [8.237, 7.259, 24.148], [2.957, 5.589, 21.55], [8.099, 4.211, 18.091], [4.737, 7.259, 24.148], [2.989, 4.595, 25.255], [1.21, 1.776, 22.078], [1.238, 5.89, 25.623], [2.703, 4.194, 19.987], [4.66, 2.982, 20.029], [3.577, 1.406, 16.392], [8.287, 4.479, 21.697], [8.347, 8.293, 19.851], [10.14, 6.975, 16.438], [8.238, 3.452, 25.68], [8.137, 6.993, 21.736], [9.985, 5.842, 23.668], [4.732, 9.647, 21.784], [8.238, 2.008, 24.155], [1.192, 4.399, 21.964], [1.237, 3.449, 25.683], [2.98, 0.593, 23.669], [7.173, 8.283, 14.883], [2.988, 5.844, 23.669], [9.983, 0.593, 23.67], [3.066, 0.361, 21.55], [4.737, 8.699, 25.676], [6.485, 0.593, 23.669], [9.912, 0.336, 18.176], [1.324, 9.731, 21.698], [1.235, 0.64, 25.627], [6.489, 5.843, 23.665], [6.49, 3.122, 23.866], [2.986, 9.846, 25.253], [3.032, 9.118, 16.719], [1.206, 6.981, 21.976], [9.904, 2.774, 15.637], [7.377, 10.298, 12.02], [5.129, 0.109, 14.75], [0.986, 8.456, 18.166], [1.654, 7.636, 16.59], [5.055, 2.993, 14.97], [1.352, 7.863, 14.739], [7.93, 6.711, 18.494], [8.241, 9.668, 21.562], [8.318, 3.455, 15.07], [9.336, 7.923, 14.776], [0.591, 3.198, 14.196], [4.78, 4.074, 18.235], [6.532, 4.242, 14.169], [8.314, 2.903, 20.057], [2.802, 1.823, 20.159], [5.832, 6.517, 19.793], [9.933, 0.949, 16.188], [3.99, 4.804, 16.309], [6.302, 1.426, 16.633], [9.801, 5.581, 18.056], [3.118, 0.17, 17.8], [10.113, 6.919, 19.919], [3.176, 6.794, 13.518], [6.578, 5.245, 18.242], [1.251, 3.063, 20.57], [6.492, 1.544, 20.027], [2.352, 6.024, 17.076], [5.695, 9.225, 17.057], [8.366, 1.505, 18.364], [10.066, 9.534, 19.935], [6.107, 5.372, 16.408], [5.431, 8.748, 15.307], [0.044, 3.809, 16.963]]}, "structure_after_r2SCAN": {"cell_angstrom": [10.5, 10.5, 31.0], "elements": "O O O O O O O O O O Si O O Si O Si O Si Si Si O O Si O Si Si O O O O O O O O O Si Si Si Si O O O O Si Si Si Si O O O O O O Si O Si Si Si O Si Si O O O Si O O O O O O O Hf O O Hf O O O Hf Hf O Hf O Hf Hf Hf Hf O Hf O O Hf O O O Hf Hf Hf O O O O O O O O O O O O Hf Hf O Hf Hf O O O Hf O O Hf O O O O O Hf O O O O O O Hf O O Hf O O O O Hf O O Nb O O O Nb O O O O O Tm O O Tm Tm O O O Tm O Tm Nb O Tm Nb Nb O O O O O O Nb O", "tags": "000000101001100110010111001110000001011111110011010100101011101010111111111211222211112211212122112222211112221211221211111121212122122122112222111111111111111111111111111111111111", "positions_angstrom": [[5.554, 1.892, 6.294], [6.562, 4.452, 5.785], [10.26, 9.547, 7.731], [0.335, 1.472, 8.85], [4.855, 10.169, 7.658], [3.696, 0.195, 5.317], [0.879, 5.447, 12.716], [0.95, 10.071, 5.404], [4.136, 8.509, 13.049], [6.982, 8.707, 7.759], [5.445, 3.518, 6.588], [3.04, 9.407, 19.276], [4.206, 3.922, 10.727], [2.313, 3.588, 6.221], [0.058, 5.784, 7.996], [3.475, 7.505, 9.725], [2.574, 4.64, 14.273], [0.138, 5.9, 6.382], [1.889, 1.726, 8.453], [3.668, 9.632, 11.981], [4.656, 7.613, 8.563], [2.054, 7.025, 9.122], [4.89, 1.483, 15.292], [7.978, 3.708, 9.67], [2.177, 0.62, 5.778], [10.296, 10.442, 9.06], [6.956, 3.642, 12.098], [2.193, 10.222, 12.352], [8.904, 1.922, 11.527], [8.821, 9.131, 5.7], [3.919, 3.954, 6.13], [5.776, 3.847, 8.178], [0.394, 7.495, 6.032], [2.238, 0.575, 7.386], [6.264, 9.827, 5.518], [6.138, 0.212, 11.036], [7.304, 8.705, 6.146], [2.676, 3.425, 10.598], [0.905, 5.87, 9.377], [1.127, 7.88, 11.906], [8.907, 10.409, 9.877], [6.183, 5.571, 10.171], [3.416, 8.919, 10.511], [1.455, 3.994, 13.305], [7.601, 5.665, 6.228], [6.919, 4.729, 8.982], [8.828, 0.304, 11.461], [4.732, 0.324, 11.801], [7.612, 5.646, 7.85], [3.823, 6.449, 10.924], [9.173, 5.46, 5.781], [10.011, 10.042, 12.313], [2.057, 3.175, 7.769], [10.387, 9.056, 6.188], [0.859, 9.755, 10.083], [5.102, 0.3, 6.174], [4.975, 5.266, 11.218], [5.566, 8.991, 8.524], [1.702, 4.553, 9.909], [0.933, 9.49, 11.669], [7.603, 2.772, 10.955], [7.103, 7.134, 5.691], [5.061, 5.477, 12.816], [1.957, 2.213, 5.355], [-0.012, 6.669, 12.063], [1.336, 4.87, 5.871], [5.989, 9.511, 9.974], [9.286, 7.177, 12.971], [2.093, 3.18, 12.076], [10.277, 6.259, 10.499], [2.704, 1.978, 9.83], [6.554, 1.628, 10.394], [6.644, 0.218, 17.73], [10.262, 4.107, 19.338], [6.438, 3.919, 19.483], [1.188, 7.154, 23.612], [3.896, 7.002, 15.27], [4.652, 1.612, 21.363], [8.188, 5.789, 25.088], [9.938, 4.489, 24.717], [4.691, 1.905, 23.615], [4.691, 5.786, 25.084], [9.897, 5.517, 20.989], [10.25, 1.467, 19.529], [9.866, 0.191, 21.098], [6.432, 5.35, 21.014], [6.436, 9.738, 24.714], [6.441, 4.493, 24.715], [4.619, 4.313, 21.101], [6.483, 0.137, 21.067], [6.437, 8.265, 23.322], [8.27, 1.562, 21.483], [1.188, 1.903, 23.616], [8.252, 9.264, 17.571], [1.187, 8.594, 25.137], [8.186, 0.536, 25.091], [4.637, 8.058, 19.859], [1.238, 8.174, 19.718], [9.936, 9.74, 24.715], [2.939, 3.015, 23.33], [9.939, 3.015, 23.329], [8.185, 8.595, 25.134], [4.692, 3.346, 25.141], [2.916, 6.882, 19.551], [4.615, 0.91, 18.35], [4.687, 6.864, 21.504], [6.372, 9.139, 19.419], [4.685, 0.536, 25.087], [9.938, 8.265, 23.325], [2.938, 8.266, 23.325], [1.259, 0.916, 17.404], [8.188, 7.153, 23.61], [2.926, 5.454, 21.017], [8.059, 4.098, 17.559], [4.687, 7.154, 23.61], [2.94, 4.489, 24.717], [1.208, 1.688, 21.548], [1.189, 5.785, 25.085], [2.706, 3.988, 19.504], [4.598, 2.826, 19.459], [3.472, 1.47, 16.121], [8.269, 4.359, 21.105], [8.251, 8.107, 19.346], [10.074, 7.178, 16.031], [8.189, 3.346, 25.141], [8.118, 6.866, 21.191], [9.936, 5.737, 23.129], [4.668, 9.535, 21.278], [8.188, 1.903, 23.617], [1.148, 4.292, 21.41], [1.188, 3.343, 25.144], [2.931, 0.488, 23.13], [6.813, 8.264, 14.646], [2.938, 5.738, 23.13], [9.934, 0.487, 23.132], [3.015, 0.25, 21.016], [4.688, 8.594, 25.138], [6.436, 0.488, 23.13], [9.933, 0.015, 17.65], [1.258, 9.632, 21.162], [1.185, 0.535, 25.089], [6.44, 5.738, 23.127], [6.441, 3.016, 23.328], [2.937, 9.741, 24.715], [3.012, 9.217, 16.344], [1.15, 6.885, 21.449], [9.723, 2.302, 15.318], [7.392, 10.297, 12.026], [4.877, 0.036, 14.507], [0.914, 8.711, 17.671], [1.638, 7.664, 16.184], [4.906, 2.922, 14.566], [1.473, 7.858, 14.394], [7.943, 6.543, 17.991], [8.172, 9.531, 21.136], [8.182, 3.015, 14.755], [8.991, 8.411, 14.678], [0.396, 2.982, 13.952], [4.703, 4.025, 17.78], [6.458, 4.182, 14.038], [8.325, 2.761, 19.436], [2.628, 1.587, 19.495], [5.832, 6.412, 19.289], [9.751, 0.285, 15.538], [3.722, 4.892, 16.057], [6.205, 1.374, 16.22], [9.895, 5.466, 17.436], [2.967, 0.244, 17.501], [10.142, 6.774, 19.334], [2.996, 6.687, 13.261], [6.558, 5.128, 17.772], [1.176, 2.906, 20.024], [6.635, 1.351, 19.496], [1.864, 5.921, 16.874], [5.524, 9.165, 16.834], [8.465, 1.347, 17.674], [9.926, 9.355, 19.485], [5.981, 5.326, 15.977], [5.083, 8.703, 15.112], [-0.131, 3.433, 16.565]]}, "notes_on_the_results": {"known_limit": "Where our DFT code holds a lanthanide's 4f shell in the core, it uses pslibrary's PAW files with an added f projector. That projector was set by agreement with VASP, so a repeat in VASP isn't wholly independent. "}, "run_times": ["melt and quench of 2 cells with the learned potential PET-MAD, 64 runs (180 atoms): 2,581 to 5,042 s each on 4 vCPUs (AMD EPYC, Intel Xeon).", "r²SCAN relaxation in our DFT code, 128 runs (180 atoms): 157 to 736 s each on 16 vCPUs (AMD EPYC, Intel Xeon).", "HSE06 single point in our DFT code, 4 runs (180 atoms): 952 to 1,019 s each on 16 vCPUs (AMD EPYC)."]}